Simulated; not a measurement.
{"formula": "CeOAt", "space_group": "P4/nmm", "property": "Bader charges", "method": {"name": "r²SCAN+rVV10, with Bader's analysis of the density", "program": "our DFT code", "known_error": "In our tests on over 100 crystals, our DFT code's and VASP's mean charges of an element differed by 0.01 e in the median, and by about 0.3 e at most, in perchlorates, where our DFT code's match a calculation with all the electrons."}, "notes": ["A Bader charge is not an oxidation state: in a salt it's usually smaller, and in an alloy it also counts how the atoms share the space.", "Our own script averages the atoms' charges, and gives any maximum of the density on a bond between two like atoms of a non-metal or metalloid to those atoms.", "The values leave out spin–orbit coupling.", "The remaining notes are on the crystal's structure and ground state.", "Nearly all the compounds of At from which the hull is built are copies of like elements' compounds, so a missing competing phase is likelier than usual.", "r²SCAN leaves the 4f electron of trivalent Ce at the Fermi level, which can make an insulator a metal. A partly filled 4f shell has several states in r²SCAN, and a calculation can end in one that is up to 0.1 eV per atom above the lowest. Spin–orbit coupling, left out unless a result names it, is strong in At. In our r²SCAN tests it raised four astatides' formation energies by 0.2 eV per At atom, lowered KAtF₄'s by as much, and narrowed the astatides' gaps by up to 0.9 eV.", "Beside the open 4f shell of trivalent Ce, Eu or Yb, the gap in r²SCAN+rVV10 usually opens at the 4f levels, and was 4 to 8 times too narrow in our tests on five oxides.", "r²SCAN+rVV10 can choose the wrong magnetic order, or give one to a crystal that really has none."], "caution": "The crystal's structure or ground state is in some doubt; see the notes after the results.", "values": {"mean_charges_e": {"Ce": 2.0, "O": -1.34, "At": -0.66}, "mean_basin_volumes_Å3": {"Ce": 19.6, "O": 13.3, "At": 48.2}}, "structure": {"origin_choice": 2, "cell": {"a": 4.14, "c": 9.46}, "sites": [["Ce", "2c", 0.25, 0.25, 0.1217], ["O", "2a", 0.75, 0.25, 0], ["At", "2c", 0.25, 0.25, 0.6692]], "relaxed_in": "r²SCAN+rVV10", "starting_structure": "a guess, made by putting other elements into another crystal's structure, with its cell estimated from like compounds, by learned potentials and a fit to DFT's volumes"}, "ground_state": {"method": "r²SCAN+rVV10", "program": "our DFT code", "energy_above_hull_meV_per_atom": 0, "magnetic_order": "antiferromagnetic", "kind_of_order_is_decided_in_this_method": false}, "notes_on_the_results": {"notes": ["The remaining notes are on the crystal's structure and ground state.", "One compound that might be among its lowest competing phases, Ce₁₆O₂₇ (from the Materials Project, space group P1, with 86 atoms in its primitive cell), went uncalculated, so the energy above the hull may be too low.", "The magnetic order is undecided, since the states that were compared may fill their orbitals differently.", "In its magnetic order, a distortion strains the crystal by up to 0.2% and shifts atoms by up to 0.02 Å, which is averaged out in the structure that is given."]}, "run_times": {"this_property": ["Our DFT code, r²SCAN+rVV10 single point with Bader charges (12 atoms, 120 k-points, spin-polarised): 7.5 min on 16 vCPUs (Intel Xeon)."]}}